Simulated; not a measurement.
{"formula": "BaY2Si3O10", "space_group": "P2_1/m", "property": "Seebeck coefficient against doping and temperature", "of": {"carriers": "holes"}, "method": {"name": "Boltzmann equation at a constant relaxation time, on r²SCAN's bands with spin–orbit coupling", "program": "The DFT code and BoltzTraP2 26.3.1", "known_error": "In our only tests with gaps over 1 eV in r²SCAN, on three oxides and TiCoSb, whose gaps reach 2.2 eV, it fell short of all 14 measured coefficients, typically by a third. Our checks add no k-points between the lines that a note describes, so a value can occasionally be off by several times what they show, above all where many bands cross near an edge, as in a supercell."}, "notes": ["Each mass is that of one parabolic band with as many holes and the same conductivity or Seebeck coefficient.", "The values without an axis are for grains of all orientations side by side. In so low a symmetry the axes are the conductivity's principal ones, which are found anew at each doping and temperature.", "While one sign of carrier conducts, the coefficient depends on how the relaxation time changes with energy, and not on its length. The second set of values has scattering in proportion to the density of states, which in doped crystals missed measurements by more, nearly always falling short, and sometimes had the wrong sign.", "Doping only moves the Fermi level in the static crystal's bands, which is crude at 10²¹ per cm³. Phonon drag and polarons are left out, and whether the crystal can be so doped or so heated isn't calculated.", "The remaining notes are on the crystal's structure and ground state.", "The gap in r²SCAN is typically 20 to 30% too narrow, by our tests."], "caution": "Some of these results are doubtful; see the notes after them.", "structure": {"cell": {"a": 5.414, "b": 12.2, "c": 6.867, "beta": 106.5}, "sites": [["Ba", "2e", 0.2381, 0.25, 0.4827], ["Y", "4f", 0.1581, 0.599, 0.1842], ["Si", "2e", 0.418, 0.25, 0.0119], ["Si", "4f", 0.3045, 0.5615, 0.7135], ["O", "2e", 0.1249, 0.25, 0.8656], ["O", "2e", 0.6281, 0.25, 0.8858], ["O", "4f", 0.1032, 0.5506, 0.8514], ["O", "4f", 0.1637, 0.6229, 0.5033], ["O", "4f", 0.4326, 0.0547, 0.6903], ["O", "4f", 0.4523, 0.1428, 0.1613]], "relaxed_in": "r²SCAN", "starting_structure": "a measured one from the Crystallography Open Database"}, "values": {"net_doping_per_cm3": [1e+18, 1e+19, 1e+20, 1e+21], "seebeck_coefficient_microvolt_per_K": {"300 K": [729, 530, 333, 139], "600 K": [792, 594, 396, 198], "900 K": [830, 632, 434, 236]}, "seebeck_coefficient_with_scattering_by_density_of_states_microvolt_per_K": {"300 K": [688, 490, 293, 102], "600 K": [762, 563, 365, 169], "900 K": [814, 615, 417, 222]}, "seebeck_coefficient_by_axis_microvolt_per_K": {"best conducting": {"300 K": [728, 530, null, null], "600 K": [null, null, null, null], "900 K": [null, null, null, null]}, "second": {"300 K": [716, 518, 320, 131], "600 K": [787, 589, 390, 195], "900 K": [827, 629, 430, 233]}, "third": {"300 K": [757, 559, 360, 163], "600 K": [809, 611, 412, 212], "900 K": [837, 638, 440, 240]}}, "conductivity_over_relaxation_time_1e18_per_ohm_m_s": {"300 K": [0.0044, 0.043, 0.43, 3.6], "600 K": [0.0024, 0.024, 0.24, 2.1], "900 K": [0.0016, 0.016, 0.16, 1.5]}, "conductivity_over_relaxation_time_by_axis_1e18_per_ohm_m_s": {"best conducting": {"300 K": [0.0064, 0.064, null, null], "600 K": [null, null, null, null], "900 K": [null, null, null, null]}, "second": {"300 K": [0.0045, 0.045, 0.44, 3.5], "600 K": [0.0023, 0.023, 0.23, 2.0], "900 K": [0.0015, 0.015, 0.15, 1.4]}, "third": {"300 K": [0.0022, 0.022, 0.22, 2.1], "600 K": [0.0015, 0.015, 0.15, 1.4], "900 K": [0.001, 0.01, 0.1, 0.96]}}, "fermi_level_below_the_valence_band_top_eV": {"300 K": [-0.17, -0.11, -0.05, 0.03], "600 K": [-0.39, -0.27, -0.15, -0.03], "900 K": [-0.64, -0.46, -0.28, -0.09]}, "conductivity_mass_in_electron_masses": {"300 K": [6.5, 6.5, 6.6, 7.7], "600 K": [12, 12, 12, 13], "900 K": [18, 18, 18, 19]}, "seebeck_mass_in_electron_masses": {"300 K": [6.2, 6.2, 6.1, 5.5], "600 K": [5.1, 5.1, 5.0, 4.7], "900 K": [4.5, 4.5, 4.5, 4.3]}, "highest_power_factor_over_relaxation_time_1e10_W_per_m_K2_s": {"300 K": 7.7, "600 K": 8.4, "900 K": 8.2}, "doping_at_that_power_factor_per_cm3": {"300 K": 6e+20, "600 K": 1e+21, "900 K": 1e+21}, "seebeck_coefficient_at_that_power_factor_microvolt_per_K": {"300 K": 186, "600 K": 198, "900 K": 236}, "gap_of_these_bands_eV": 5.63}, "ground_state": {"method": "r²SCAN", "program": "dft", "energy_above_hull_meV_per_atom": 0, "magnetic_order": "none"}, "notes_on_the_results": {"notes": ["The holes are so heavy that they may hop rather than move in bands, which the calculation assumes.", "The bands have a gap of 5.63 eV, against a gap of 5.63 eV without spin–orbit coupling.", "The sums count the calculated bands' states within 1.2 eV of the band edges, with BoltzTraP2's limit on the Fermi function's argument (fd._FD_XMAX) set to 60. For the second set, our script finds the mean squared velocity at each energy in bins of 0.005 meV, on up to eight randomly shifted k-meshes.", "BoltzTraP2 interpolated the bands from 336 k-points that symmetry leaves distinct, and misses further points near the edges by about 1 meV. The crystal's lattice planes lie up to 12.2 Å apart, so each k-point near a band edge was put on a line of 12 across the zone, at right angles to those planes. As a check, the sums were repeated with lines of half as many, and with a Fourier series that is smoother from one line to the next, each time with other random shifts. That changes the given tables of Seebeck coefficients and conductivities by 5% or less, with a coefficient's size taken as at least 86 μV/K and at most 500. Any that it changes by over 5%, or doesn't give, is null, as is an axis's coefficient wherever its conductivity is. So is any mass or power factor that rests on one, or itself changes by over 10%, or whose best doping isn't settled.", "The highest power factor is sought among the dopings of 10¹⁷ to 10²¹ per cm³ that give the coefficient the carriers' own sign, and leave the Fermi level within 0.5 eV of the gap. At 600 and 900 K it is still rising at one of those limits."]}, "run_times": {"this_property": ["r²SCAN+SOC single point with band energies, 3 runs (32 atoms, 24 k-points): from 39 s (bands at 25 k-points) to 1.7 min (bands at 92 k-points) on 16 vCPUs (AMD EPYC), summing to 3.6 min.", "r²SCAN+SOC single point with band energies, 2 runs (32 atoms, 24 k-points): 4.2 min (bands at 113 k-points) and 4.8 min (bands at 112 k-points) on 16 vCPUs (Intel Xeon).", "BoltzTraP2, band interpolation and Boltzmann transport, 3 runs (32 atoms, 23 bands): from 27 s to 34 s (both of those: 336 irreducible k-points) on 4 vCPUs (AMD EPYC), summing to 94 s.", "Together these used 3.5 vCPU-hours."]}}